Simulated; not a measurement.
{"formula": "Ca2PdGa", "space_group": "R3m", "property": "optical response and colour of a metal", "method": {"name": "r²SCAN+rVV10", "program": "dft", "known_error": "In our tests on 21 metals, its reflectance near 633 nm missed the measured one by 4 percentage points in the median, but by 19 to 28 in copper, TiN and AuAl₂, and in an earlier test by 38 in VN."}, "notes": ["The spectrum is that of independent particles, without local fields or spin–orbit coupling. The free electrons' damping isn't calculated, but taken as 0.1 eV. The transitions between bands are smeared by 0.1 eV, and their lifetimes, which would smooth peaks and dips, are left out.", "A reflectance is a flat surface's at normal incidence, and the colour is that of its mirror reflection in daylight. They and ε are means over polarisations. The film is free-standing and has that mean ε, and the sunlight is AM1.5G. The sphere is far smaller than the wavelength, and a value for a range is a mean over photon energy. The dip is the lowest clear local minimum from 390 to 750 nm, and its place is only rough.", "Local fields would change ε most for light polarised perpendicular to its layers.", "The lowest plasmon is taken as the first energy at which ε₁ rises through zero with an ε₂ under 2, or under 5 if that zero is sharp. The strongest peak of energy loss can lie far higher. Over 8 eV ε₁ often grazes zero, so the plasmon can be many eV wide, and another zero could have counted. Its energy hasn't been tested against measurement."], "structure": {"cell": {"a": 4.337, "c": 21.114}, "sites": [["Ca", "3a", 0, 0, 0], ["Ca", "3a", 0, 0, 0.174], ["Pd", "3a", 0, 0, 0.4195], ["Ga", "3a", 0, 0, 0.7541]], "relaxed_in": "r²SCAN+rVV10", "starting_structure": "a calculated one from the Alexandria database"}, "values": {"unscreened_plasma_energy_of_free_electrons_eV": 4.55, "least_unscreened_plasma_energy_over_polarisations_eV": 4.25, "polarisation_of_plasmon_and_onset": "none, as they are those of the mean ε", "lowest_plasmon_eV": 8.03, "interband_onset_eV": null, "reflectance_percent": {"450 nm": 53, "550 nm": 59, "633 nm": 66, "650 nm": 68}, "permittivity_at_633_nm": {"ε1": -7.9, "ε2": 5.7}, "dip_in_reflectance": {"wavelength_nm": 510, "reflectance_percent": 49}, "interband_ε2": {"0.5 eV": 86, "0.75 eV": 25, "1 eV": 14, "1.25 eV": 16, "1.5 eV": 8.7, "2 eV": 5.1, "3 eV": 2.9, "5 eV": 3.6}, "plasmonic_quality_−ε1/ε2_at_633_nm": 1.4, "colour_CIELAB": {"L*": 81, "a*": 6, "b*": 7, "C*": 9}, "sunlight_absorbed_by_an_opaque_piece_percent": 31, "daylight_through_a_10_nm_film_percent": 59, "width_of_hyperbolic_range_eV": 0.0, "absorption_of_a_small_sphere_in_water_um2_per_um3": {"400 to 700 nm": 52, "700 to 1350 nm": 7.2}, "mean_interband_ε2_from_800_to_2500_nm": 23}, "ground_state": {"method": "r²SCAN+rVV10", "program": "dft", "energy_above_hull_meV_per_atom": 103, "magnetic_order": "none"}, "notes_on_the_results": {"notes": ["The free electrons' plasma energy is 4.55 eV (4.7 across c and 4.2 along c). The mean ε₁ first rises through zero at 4.09 eV, but with an ε₂ of 3.0 that is too damped to count as a plasmon. With such a loss a zero counts only if its width is under a fifth of its energy, and this one's width is 2.02 eV. The lowest zero that is sharp, or has little loss, is the plasmon at 8.03 eV. By axis, the lowest plasmons are: none under 8 eV (a zero at 4.08 eV is too damped) across c and 6.21 eV (a zero at 2.35 eV is too damped) along c.", "Up to 8 eV, the mean ε₂ of the transitions between bands has local peaks of 3.8 at 3.3 eV and 4.1 at 4.8 eV. It is already over 1 at 0.3 eV, the lowest energy that is looked at, so no onset is given. A clear window, in which it stays under 1 just above the plasmon, is looked for only where the plasmon lies under 5 eV.", "At 633 nm, by axis, ε is −11 + 7.0i across c and −2.7 + 3.1i along c. Depending on the polarisation, it reflects 74% across c and 51% along c, a contrast of 23 points.", "Between 0.5 and 5 eV, a small sphere of it in water absorbs with its most prominent peak at 2.91 eV, where its cross-section for each volume is 100 μm² per μm³ and ε is −3.1 + 2.3i for the polarisation that absorbs most. The sphere's plasmon needs ε₁ near −3.5 and a small ε₂.", "From 6.21 eV to 7.61 eV, ε₁ is negative for one polarisation and positive for another, and that is the widest of several such stretches. But to count as hyperbolic it has to be larger in size than ε₂ in both, and no such range is 0.05 eV wide. Within that stretch it comes nearest at 7.08 eV, where ε is −0.61 + 2.1i across c and 0.74 + 2.4i along c."]}, "run_times": {"this_property": ["r²SCAN+rVV10 single point with independent-particle optics (4 atoms, 500 k-points, 74 bands, k·p interpolation between the k-points): 77 s on 4 vCPUs (Intel Xeon)."]}}